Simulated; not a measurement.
{"formula": "Rh2AsTe", "space_group": "P4mm", "property": "optical response and colour of a metal", "method": {"name": "r²SCAN+rVV10", "program": "dft", "known_error": "In our tests on 21 metals, its reflectance near 633 nm missed the measured one by 4 percentage points in the median, but by 19 to 28 in copper, TiN and AuAl₂, and in an earlier test by 38 in VN."}, "notes": ["The spectrum is that of independent particles, without local fields or spin–orbit coupling. The free electrons' damping isn't calculated, but taken as 0.1 eV. The transitions between bands are smeared by 0.1 eV, and their lifetimes, which would smooth peaks and dips, are left out.", "A reflectance is a flat surface's at normal incidence, and the colour is that of its mirror reflection in daylight. They and ε are means over polarisations. The film is free-standing and has that mean ε, and the sunlight is AM1.5G. The sphere is far smaller than the wavelength, and a value for a range is a mean over photon energy.", "Local fields would change ε most for light polarised perpendicular to its layers.", "The lowest plasmon is taken as the first energy at which ε₁ rises through zero with an ε₂ under 2, or under 5 if that zero is sharp. The strongest peak of energy loss can lie far higher. Over 8 eV ε₁ often grazes zero, so the plasmon can be many eV wide, and another zero could have counted. Its energy hasn't been tested against measurement."], "values": {"unscreened_plasma_energy_of_free_electrons_eV": 3.61, "least_unscreened_plasma_energy_over_polarisations_eV": 1.36, "polarisation_of_plasmon_and_onset": "across c", "lowest_plasmon_eV": 19.64, "interband_onset_eV": null, "reflectance_percent": {"450 nm": 53, "550 nm": 52, "633 nm": 45, "650 nm": 44}, "permittivity_at_633_nm": {"ε1": 16, "ε2": 15}, "interband_ε2": {"0.5 eV": 11, "0.75 eV": 13, "1 eV": 14, "1.25 eV": 12, "1.5 eV": 9.1, "2 eV": 15, "3 eV": 15, "5 eV": 5.4}, "colour_CIELAB": {"L*": 76, "a*": -5, "b*": -3, "C*": 6}, "sunlight_absorbed_by_an_opaque_piece_percent": 53, "daylight_through_a_10_nm_film_percent": 19, "width_of_hyperbolic_range_eV": 0.08, "absorption_of_a_small_sphere_in_water_um2_per_um3": {"400 to 700 nm": 11, "700 to 1350 nm": 5.6}, "mean_interband_ε2_from_800_to_2500_nm": 12}, "structure": {"cell": {"a": 3.968, "c": 5.529}, "sites": [["Rh", "2c", 0.5, 0, 0], ["As", "1a", 0, 0, 0.2456], ["Te", "1b", 0.5, 0.5, 0.7028]], "relaxed_in": "r²SCAN+rVV10", "starting_structure": "a calculated one from the Alexandria database"}, "ground_state": {"method": "r²SCAN+rVV10", "program": "dft", "energy_above_hull_meV_per_atom": 149, "magnetic_order": "none"}, "notes_on_the_results": {"notes": ["The free electrons' plasma energy is 3.61 eV (4.3 across c and 1.4 along c). The plasmon is given for light polarised across c, where the crystal conducts best. That polarisation's ε₁ first rises through zero at 0.97 eV, but with an ε₂ of 18 that is too damped to count as a plasmon. The lowest zero that is sharp, or has little loss, is the plasmon at 19.64 eV.", "Up to 8 eV, the mean ε₂ of the transitions between bands has local peaks of 15 at 0.9 eV, 26 at 2.4 eV and 6.7 at 6.0 eV. For light polarised across c, the ε₂ of the transitions between bands is already over 1 at 0.3 eV, the lowest energy that is looked at, so no onset is given. A clear window, in which it stays under 1 just above the plasmon, is looked for only where the plasmon lies under 5 eV.", "At 633 nm, depending on the polarisation, it reflects 47% across c and 40% along c, a contrast of 7 points.", "Between 0.5 and 5 eV, a small sphere of it in water absorbs with its most prominent peak at 1.40 eV, where its cross-section for each volume is 6.7 μm² per μm³ and ε is 4.7 + 13i for the polarisation that absorbs most. By 5 eV that cross-section has risen further, to 104. The sphere's plasmon needs ε₁ near −3.5 and a small ε₂.", "From 0.51 eV to 0.59 eV the crystal is hyperbolic: ε₁ is negative for one polarisation and positive for another, and in both larger in size than ε₂. The loss matters least at 0.53 eV, where ε is −35 + 26i across c and 8.4 + 6.0i along c. Its lower end is set by the positive ε₁, and just beyond it ε is 6.7 + 7.4i along c. Its upper end is set by the negative ε₁, and just beyond it ε is −23 + 24i across c."]}, "run_times": {"this_property": ["r²SCAN+rVV10 single point with independent-particle optics (4 atoms, 640 k-points, 320-point k-mesh for the optics, 70 bands, k·p interpolation between the k-points): 48 s on 4 vCPUs (Intel Xeon)."]}}